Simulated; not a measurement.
{"material": "amorphous Ge₂₅As₁₅Te₆₀", "nominal_atomic_percent": {"As": 15.0, "Ge": 25.0, "Te": 60.0}, "how_its_cells_were_made": "A learned potential (a NEP) cooled 6 melts of about 100 atoms (starting temperature 1200 K) at 0.7 K/ps, under 0.3 GPa, and another, PET-MAD, annealed them. VASP, in r²SCAN+rVV10 without spin, then relaxed each glass's atoms and volume at 0 K. The melts were cooled under a load, which was chosen to bring six trial glasses near their measured densities. So fast a quench leaves more disorder than a real glass has, and the composition may really crystallise or unmix.", "cell": "Number 4 of 6. One cell's values scatter about the glass's.", "atoms_in_the_cell": {"As": 16, "Ge": 26, "Te": 62}, "structure": {"method": "A learned potential's quench, last relaxed in r²SCAN+rVV10 by our DFT code.", "cubic_cell_side_angstrom": 15.089, "positions_angstrom": {"As": [[2.69, 3.98, 12.46], [1.04, 13.21, 14.75], [0.82, 4.12, 9.11], [11.99, 7.38, 9.3], [6.2, 11.94, 8.0], [9.34, 1.65, 7.32], [8.1, 9.72, 10.43], [12.74, 7.12, 4.37], [14.89, 8.29, 4.07], [10.31, 13.58, 3.26], [14.03, 12.13, 3.24], [4.73, 3.19, 13.66], [10.37, 4.72, 2.35], [5.76, 9.79, 1.63], [3.82, 13.46, 10.93], [5.52, 7.99, 3.44]], "Ge": [[4.08, 11.72, 9.2], [0.45, 13.08, 8.9], [0.96, 6.57, 5.37], [12.35, 13.33, 6.56], [3.8, 13.71, 3.85], [11.54, 0.64, 6.9], [6.98, 4.15, 3.7], [8.83, 0.56, 9.43], [1.92, 7.4, 11.76], [10.89, 7.77, 11.55], [10.16, 6.18, 6.19], [14.21, 11.66, 14.46], [6.06, 9.79, 11.82], [14.86, 7.91, 8.23], [6.23, 14.3, 7.43], [7.7, 12.09, 9.96], [7.11, 0.61, 14.11], [5.22, 12.1, 12.57], [3.07, 4.91, 8.27], [0.99, 12.97, 2.14], [12.47, 13.62, 2.02], [14.09, 8.2, 14.12], [14.72, 0.22, 14.75], [4.44, 2.16, 5.83], [7.15, 11.41, 2.9], [2.03, 10.0, 11.73]], "Te": [[7.88, 10.42, 5.18], [14.18, 9.68, 6.15], [2.75, 9.75, 14.39], [12.93, 1.09, 9.1], [4.35, 12.28, 14.94], [5.21, 9.74, 5.47], [4.41, 0.74, 14.49], [13.56, 2.98, 11.95], [11.92, 12.9, 14.58], [2.78, 11.38, 3.33], [15.05, 5.84, 10.89], [12.74, 0.51, 12.99], [7.43, 13.44, 12.27], [13.63, 0.84, 1.95], [9.81, 1.82, 11.44], [2.44, 7.53, 7.26], [7.31, 2.79, 12.53], [2.35, 5.2, 3.65], [4.48, 9.17, 9.82], [7.8, 6.9, 7.26], [11.3, 8.67, 2.71], [9.23, 11.99, 1.44], [14.15, 5.6, 6.91], [11.96, 6.74, 13.72], [1.98, 0.21, 2.9], [6.26, 7.69, 13.37], [1.28, 2.27, 14.73], [12.95, 5.05, 2.69], [14.16, 3.97, 14.42], [5.16, 2.24, 3.33], [14.53, 13.89, 5.21], [4.09, 6.0, 11.26], [6.25, 13.87, 3.02], [10.25, 8.6, 7.72], [12.35, 2.18, 4.99], [8.06, 15.06, 5.72], [3.79, 14.71, 6.43], [0.27, 0.48, 7.97], [10.94, 4.98, 9.53], [6.71, 5.5, 1.39], [8.49, 1.37, 1.32], [9.63, 3.33, 4.51], [8.95, 6.07, 11.21], [14.24, 10.12, 12.29], [14.15, 9.76, 1.18], [9.91, 13.27, 9.31], [6.21, 0.81, 9.5], [13.17, 11.98, 8.72], [9.2, 7.19, 3.72], [2.46, 2.35, 10.48], [11.14, 11.65, 4.9], [3.05, 7.75, 2.58], [5.69, 5.53, 5.66], [7.81, 9.14, 0.13], [1.39, 7.04, 14.37], [4.18, 4.94, 0.49], [10.57, 2.82, 0.37], [2.09, 3.19, 6.19], [1.25, 13.32, 11.41], [2.05, 11.47, 7.6], [10.05, 10.16, 12.09], [6.2, 3.3, 7.43]]}}, "density": {"method": "The volume that VASP's r²SCAN+rVV10 gave after the learned potential's quench.", "known_error": "It was about 4% under the measured density in 32 chalcogenide glasses and films.", "g_per_cm3": 5.32}, "thermal_conductivity": {"method": "Calculated by the harmonic theory of Allen and Feldman, in r²SCAN+rVV10 without spin, by our plane-wave PAW DFT code. That relaxed the cell's atoms again at its volume, to 0.003 eV/Å, and found its force constants by perturbation theory, at 300 eV and Γ. They were interpolated to 4×4×4 wavevectors. The long-ranged forces of the Born charges are left out in this cell, where the filled and empty levels at that k-point, which may be a defect's, lie within 0.5 eV, and the levels there are smeared by 0.05 eV. A mode's diffusivity sums its couplings to the others by the heat flux, and we gave that sum's delta function a Gaussian's standard deviation of 0.29 meV, which is four spacings of the lower half of the modes. The modes have Bose–Einstein statistics, and the structure is frozen at every temperature. Anharmonicity, the long free paths of sound waves, any electrons' heat and a film's interfaces are left out.", "known_error": "It usually reads low, and it failed its check on changes. For about 35 chalcogenide glasses and films at room temperature, it gave a median of about 0.75 of the measured value, and 0.6 to 1.15 for eight in ten. Most bulk selenides read about 0.7, as did Ge₂Sb₂Te₅, the best-measured film, while one laboratory's films and two Te-rich glasses mostly read high. It followed the changes among bulk Ge–Ga–Se glasses, but among like tellurides it did worse than assuming none. Other temperatures are unchecked, and many such glasses soften or crystallise below 600 K.", "at_300_k_w_per_m_k": 0.126, "along_x_y_and_z_at_300_k_w_per_m_k": [0.136, 0.119, 0.122], "by_temperature_w_per_m_k": {"100 K": 0.118, "150 K": 0.122, "200 K": 0.124, "250 K": 0.125, "300 K": 0.126, "400 K": 0.126, "500 K": 0.126, "600 K": 0.126}}, "run_times": ["r²SCAN+rVV10 relaxation, perturbation theory and Allen–Feldman sums in our DFT code (104 atoms): 3,378 s on 16 vCPUs (AMD EPYC)."]}